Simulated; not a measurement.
{"molecule": "MnO", "what": "How manganese monoxide ionises, takes up an electron and breaks into ions, in the gas", "formula": "MnO", "about": "Each species is calculated as one molecule in vacuum, in its lowest form found. Molecules are chosen to fill series, and some have never been made.", "series": ["The ions of MO, in the gas", "The ions of MnOₙ, in the gas", "The ions of MnOFₙ, in the gas", "The ions of MnOClₙ, in the gas", "The ions of MnOBrₙ, in the gas", "The ions of MnO(OH)ₙ, in the gas", "Ions by the loss of O from MO, in the gas", "Ions by the loss of O from MnOₙ, in the gas", "Ions by the loss of O from MnOFₙ, in the gas", "Ions by the loss of O from MnOClₙ, in the gas", "Ions by the loss of O from MnOBrₙ, in the gas", "Ions by the loss of O from MnO(OH)ₙ, in the gas"], "method": {"program": "PySCF 2.15.1, with density fitting. Our own code converges most of its orbitals, by direct minimisation, moves the atoms, and does some of its sums in a faster order.", "structures": "Relaxed in ωB97X-D3(BJ) and def2-TZVP (def2-SVP on C and H past 12 atoms), with core potentials beyond Kr, and with diffuse s and p functions for an anion. Differences of its forces gave the harmonic vibrations. Hirshfeld's charges and spins rest on spherical, spin-restricted Hartree–Fock atoms in their ground configurations, with fractional fillings.", "search": "A neutral's shapes, conformers and spins were searched with the learned potential OrbMol-v2, and then with DFT. Each ion was relaxed in its likely spins, first in def2-SVP, from the neutral's structure, from forms that the potential proposed and, with up to 8 atoms, from stretched and bent ones. It's the lowest form that any start reached, even if its bonds changed. Other isomers weren't searched for, and may lie lower.", "energies": "Differences of single points on those structures, with all electrons and scalar relativity (X2C), in x2c-TZVPPall with diffuse s, p and d functions (on H, x2c-TZVPall with a diffuse s). Each electronic state is the lowest found in ωB97X-D3(BJ), and the other methods start from it. Open shells are unrestricted, and so is a singlet where that was found to lower it. The main method is ωB97M-V, whose VV10 term is added after convergence, and B2GP-PLYP is a double hybrid. Each species has the spin that is lowest in ωB97M-V, unless all three other functionals put another lower. PBE0, and r²SCAN more so, tend to spread a hole or an extra electron too widely, which makes such ions too stable. An anion counts only if it holds its electron, in ωB97M-V and at its own structure, since the energy of one that doesn't depends on the basis.", "CCSD(T)": "On BHandHLYP's determinant of the same state, in x2c-QZVPPall with diffuse s to f functions (on H, x2c-TZVPPall with diffuse s and p). The empty orbitals are cut to the natural ones with fillings over about 10⁻⁴, and MP2 adds the rest. The valence is correlated, with the outer core of groups 1 to 12 and the filled d shell of groups 13 and 14. It isn't extrapolated to a complete basis.", "shared_terms": "Every method's value includes the same spin–orbit shift, from two-component X2C with Boettger's screening, in a split-valence basis, with 30% exact and 70% non-collinear Slater exchange, whose spin part is scaled where a transition metal's spin would otherwise change. In tests that scaling itself lowered a state by up to 0.14 eV (2% of an ionisation energy), and which states had it isn't recorded. The shift can also miss much of a degenerate level's lowering, which matters most in small radicals of heavy metals. Adiabatic values and thresholds are for 0 K, with the same unscaled zero-point energies. Vertical ones have none. An affinity is positive where the anion lies below the neutral."}, "checks_against_measurements": ["On 24 measured vertical ionisation energies of transition metals' compounds (d⁰ and d¹⁰ halides and oxides, metallocenes and two carbonyls), ωB97M-V is off by a mean of 0.22 eV (2.3%), which passes the limit of 5% that was set beforehand, as do its trends. Its mean signed error is -0.7%, and its largest is 0.64 eV. Its differences between related molecules are 32% off, and 27 of the 30 that are clearly not zero have the right sign. The other methods' mean errors are PBE0-D3(BJ) 3.5% on 24, r²SCAN-D4 4.2% on 24, B2GP-PLYP-D3(BJ) 4.2% on 24, CCSD(T) 1.6% on 16.", "On 23 measured adiabatic ionisation energies of transition metals' compounds (small oxides, carbonyls, Cp compounds and three monofluorides), ωB97M-V is off by a mean of 0.22 eV (2.9%), which passes the limit of 5% that was set beforehand, as do its trends. It had no case like this one, so this counts as unchecked.", "On 36 measured adiabatic electron affinities of transition metals' compounds (mostly oxides and carbonyls, with only two halides), ωB97M-V is off by a mean of 0.20 eV (9.8%), which passes the limit of 12% that was set beforehand, as do its trends. It had no case like this one, so this counts as unchecked.", "On 14 measured vertical detachment energies (two thirds of them of metal halides' closed-shell anions), ωB97M-V is off by a mean of 0.13 eV (2.7%), but that is too few to judge. It gave no value for 1 more. Its mean signed error is -2.0%, and its largest is 0.22 eV. Its differences between related molecules are 17% off, and 5 of the 5 that are clearly not zero have the right sign. The other methods' mean errors are PBE0-D3(BJ) 11.1% on 14, r²SCAN-D4 15.0% on 14, B2GP-PLYP-D3(BJ) 5.4% on 14, CCSD(T) 1.2% on 14.", "On 16 measured thresholds of dissociative ionisation (of halomethanes, three hydrides and three carbonyls), ωB97M-V is off by a mean of 0.25 eV (2.1%), which passes the limit of 3% that was set beforehand, as do its trends. It had no case like this one, so this counts as unchecked.", "Vertical affinities and the other thresholds have no check of their own."], "check_of_the_search": "120 of these molecules, of up to 25 atoms, were drawn at random and calculated again from other starts, with twice the search. Of 63 main-group ones, 59 kept their ionisation energies and adiabatic affinity within 0.05 eV (about 0.5% of an ionisation energy), and in 1 a value changed by over 0.2 eV or only one search found the ion. Of 57 with a transition metal, 54 kept their ionisation energies and adiabatic affinity within 0.05 eV (about 0.5% of an ionisation energy), and in none a value changed by over 0.2 eV or only one search found the ion.", "check_in_a_second_code": "Psi4 1.11 repeated ωB97M-V's single points for 56 small molecules drawn at random, from its own first guess and with no search for the electronic state. Of 99 adiabatic ionisation energies and affinities, 88 agree within 0.02 eV (about 0.2% of an ionisation energy, or 1% of an affinity), and 9 differ by over 0.1 eV. In 8 of those Psi4's total energies are the higher, as they would be if it stopped in a higher state. The median difference is 0.3 meV. ", "doubts": ["Some of these results are doubtful; see the notes after them."], "ionisation": {"vertical_ionisation_energy": {"eV": {"ωB97M-V": 8.66, "PBE0-D3(BJ)": 8.78, "r²SCAN-D4": 9.0, "B2GP-PLYP-D3(BJ)": 8.59, "CCSD(T)": 8.8}, "agreement": "They agree on its sign, and span 0.41 eV (5% of ωB97M-V's).", "of_which_eV": {"spin–orbit": 0.0}}, "adiabatic_ionisation_energy": {"eV": {"ωB97M-V": 8.49, "PBE0-D3(BJ)": 8.63, "r²SCAN-D4": 8.96, "B2GP-PLYP-D3(BJ)": 8.33, "CCSD(T)": 8.66}, "agreement": "They agree on its sign, and span 0.63 eV (7% of ωB97M-V's).", "of_which_eV": {"zero-point": -0.02, "spin–orbit": 0.0}}, "the_ion's_relaxation_from_the_neutral's_structure_in_ωB97M-V_eV": -0.16, "the_orbital_that_is_emptied_in_ωB97M-V": {"percent_on": {"O 2p": 84, "Mn 3d": 10, "beyond the free atoms' filled and partly filled shells": 6}, "rms_radius_Å": 1.2, "without_that_electron_it_is_a": "quintet"}}, "attachment": {"vertical_electron_affinity": {"eV": {"ωB97M-V": 1.44, "PBE0-D3(BJ)": 1.14, "r²SCAN-D4": 1.07, "B2GP-PLYP-D3(BJ)": 1.54, "CCSD(T)": 1.32}, "agreement": "They agree on its sign, and span 0.47 eV (33% of ωB97M-V's).", "of_which_eV": {"spin–orbit": 0.0}}, "adiabatic_electron_affinity": {"eV": {"ωB97M-V": 1.48, "PBE0-D3(BJ)": 1.17, "r²SCAN-D4": 1.08, "B2GP-PLYP-D3(BJ)": 1.56, "CCSD(T)": 1.37}, "agreement": "They agree on its sign, and span 0.48 eV (32% of ωB97M-V's).", "of_which_eV": {"zero-point": 0.01, "spin–orbit": 0.0}}, "anion's_vertical_detachment_energy": {"eV": {"ωB97M-V": 1.51, "PBE0-D3(BJ)": 1.19, "r²SCAN-D4": 1.12, "B2GP-PLYP-D3(BJ)": 1.62, "CCSD(T)": 1.38}, "agreement": "They agree on its sign, and span 0.50 eV (33% of ωB97M-V's).", "of_which_eV": {"spin–orbit": 0.0}}, "the_ion's_relaxation_from_the_neutral's_structure_in_ωB97M-V_eV": -0.03, "the_extra_electron's_orbital_in_the_relaxed_anion_in_ωB97M-V": {"percent_on": {"Mn 4s": 77, "beyond the free atoms' filled and partly filled shells": 17}, "rms_radius_Å": 2.2, "without_that_electron_it_is_a": "sextet"}}, "breaking": {"a_threshold_is": "The least energy that an electron has to bring, for two parts at rest in their lowest forms. An ion can appear later than that, since no barrier or rate of breaking is calculated, and attachment happens only at the molecule's resonances, which aren't calculated either. A negative threshold means that the step gives out energy. To break a bond into neutrals or an ion pair, an electron usually has to excite the molecule first, which can take several eV more than the energy given. Only the breaks that are listed were calculated, and another, such as one within a ligand or the loss of H2 or HX, may need less.", "breaks": [{"parts": [{"species": "Mn", "name": "manganese atom", "spins": {"Mn": "sextet", "Mn⁺": "septet"}, "in_ωB97M-V_eV": {"adiabatic ionisation energy": 7.56}, "notes": ["The lowest form found of Mn⁻ doesn't hold its electron in ωB97M-V."]}, {"species": "O", "name": "oxygen atom", "spins": {"O": "triplet", "O⁺": "quartet", "O⁻": "doublet"}, "in_ωB97M-V_eV": {"adiabatic ionisation energy": 13.79, "adiabatic electron affinity": 1.47}}], "thresholds": [{"bond dissociation energy at 0 K": "MnO → Mn + O", "eV": {"ωB97M-V": 3.5, "PBE0-D3(BJ)": 3.97, "r²SCAN-D4": 4.82, "B2GP-PLYP-D3(BJ)": 3.22, "CCSD(T)": 3.7}, "agreement": "They agree on its sign, and span 1.60 eV (46% of ωB97M-V's).", "of_which_eV": {"zero-point": -0.06, "spin–orbit": 0.0}}, {"dissociative ionisation": "e⁻ + MnO → Mn⁺ + O + 2 e⁻", "eV": {"ωB97M-V": 11.06, "PBE0-D3(BJ)": 11.09, "r²SCAN-D4": 11.78, "B2GP-PLYP-D3(BJ)": 10.58, "CCSD(T)": 11.1}, "agreement": "They agree on its sign, and span 1.20 eV (11% of ωB97M-V's).", "of_which_eV": {"zero-point": -0.06, "spin–orbit": 0.0}, "dissociation_energy_of_MnO⁺_into_these_in_ωB97M-V_eV": 2.57}, {"dissociative ionisation": "e⁻ + MnO → Mn + O⁺ + 2 e⁻", "eV": {"ωB97M-V": 17.29, "PBE0-D3(BJ)": 17.8, "r²SCAN-D4": 18.51, "B2GP-PLYP-D3(BJ)": 16.87, "CCSD(T)": 17.2}, "agreement": "They agree on its sign, and span 1.64 eV (9% of ωB97M-V's).", "of_which_eV": {"zero-point": -0.06, "spin–orbit": 0.0}, "dissociation_energy_of_MnO⁺_into_these_in_ωB97M-V_eV": 8.8}, {"dissociative attachment": "e⁻ + MnO → Mn + O⁻", "eV": {"ωB97M-V": 2.03, "PBE0-D3(BJ)": 2.6, "r²SCAN-D4": 3.33, "B2GP-PLYP-D3(BJ)": 1.84, "CCSD(T)": 2.31}, "agreement": "They agree on its sign, and span 1.49 eV (73% of ωB97M-V's).", "of_which_eV": {"zero-point": -0.06, "spin–orbit": 0.0}, "dissociation_energy_of_MnO⁻_into_these_in_ωB97M-V_eV": 3.51}, {"ion pair": "e⁻ + MnO → Mn⁺ + O⁻ + e⁻", "eV": {"ωB97M-V": 9.59, "PBE0-D3(BJ)": 9.73, "r²SCAN-D4": 10.29, "B2GP-PLYP-D3(BJ)": 9.21, "CCSD(T)": 9.71}, "agreement": "They agree on its sign, and span 1.08 eV (11% of ωB97M-V's).", "of_which_eV": {"zero-point": -0.06, "spin–orbit": 0.0}}]}], "notes": ["In ωB97M-V the lowest dissociative ionisation here is e⁻ + MnO → Mn⁺ + O + 2 e⁻, at 11.06 eV. It's the lowest in the other methods too."]}, "structures": [{"species": "MnO", "spin": "sextet", "⟨S²⟩_in_ωB97M-V": 8.82, "spins_relaxed": ["doublet", "quartet", "sextet"], "starts_relaxed": {"by the learned potential": 26, "by DFT": 9}, "in_ωB97X-D3(BJ)": {"parts": [{"part": "Mn", "count": 1, "Hirshfeld_charge_e": 0.46, "Hirshfeld_spin": 4.79}, {"part": "O", "count": 1, "distances_Å": {"Mn–O": 1.617}, "Hirshfeld_charge_e": -0.46, "Hirshfeld_spin": 0.2}], "zero_point_energy_eV": 0.057, "harmonic_wavenumbers_cm⁻¹": "917", "atoms_Å": "Mn 0.000 0.000 0.000; O -1.082 -1.157 -0.323"}}, {"species": "MnO⁺", "spin": "quintet", "⟨S²⟩_in_ωB97M-V": 6.81, "spins_relaxed": ["singlet", "triplet", "quintet", "septet"], "electronic_energies_of_other_low_spins_over_this_one_eV": {"septet": {"ωB97M-V": 0.46, "PBE0-D3(BJ)": 0.48, "r²SCAN-D4": 0.58, "B2GP-PLYP-D3(BJ)": 0.38}}, "starts_relaxed": {"by DFT": 10}, "in_ωB97X-D3(BJ)": {"parts": [{"part": "Mn", "count": 1, "Hirshfeld_charge_e": 1.14, "Hirshfeld_spin": 4.66}, {"part": "O", "count": 1, "distances_Å": {"Mn–O": 1.736}, "Hirshfeld_charge_e": -0.14, "Hirshfeld_spin": -0.66}], "zero_point_energy_eV": 0.041, "harmonic_wavenumbers_cm⁻¹": "662", "atoms_Å": "Mn 0.000 0.000 0.000; O -1.219 -1.206 -0.267"}}, {"species": "MnO⁻", "spin": "quintet", "⟨S²⟩_in_ωB97M-V": 6.45, "spins_relaxed": ["singlet", "triplet", "quintet", "septet"], "electronic_energies_of_other_low_spins_over_this_one_eV": {"septet": {"ωB97M-V": 0.33, "PBE0-D3(BJ)": 0.09, "r²SCAN-D4": 0.09, "B2GP-PLYP-D3(BJ)": -0.01}}, "starts_relaxed": {"by DFT": 10}, "in_ωB97X-D3(BJ)": {"parts": [{"part": "Mn", "count": 1, "Hirshfeld_charge_e": -0.4, "Hirshfeld_spin": 3.9}, {"part": "O", "count": 1, "distances_Å": {"Mn–O": 1.664}, "Hirshfeld_charge_e": -0.6, "Hirshfeld_spin": 0.1}], "zero_point_energy_eV": 0.05, "harmonic_wavenumbers_cm⁻¹": "800", "atoms_Å": "Mn 0.000 0.000 0.000; O -1.169 -1.156 -0.256"}}], "notes_on_the_results": {"doubts": ["CCSD(T) is unsure, since its triples move it by 0.73 eV for e⁻ + MnO → Mn⁺ + O + 2 e⁻ (and over 0.6 eV for 1 more threshold).", "In ωB97M-V, MnO⁺ is a mixture of spins (⟨S²⟩ is 6.81, against 6.00 for a pure quintet), and no energy is corrected for that.", "In the reference determinant of CCSD(T), MnO⁻ is a mixture of spins (⟨S²⟩ is 6.64, against 6.00 for a pure quintet), which makes CCSD(T) and B2GP-PLYP-D3(BJ) less sure.", "In ωB97M-V, MnO⁺ at the neutral's structure is a mixture of spins (⟨S²⟩ is 6.64, against 6.00 for a pure quintet), and no energy is corrected for that.", "In the reference determinant of CCSD(T), MnO⁻ at the neutral's structure is a mixture of spins (⟨S²⟩ is 6.57, against 6.00 for a pure quintet), which makes CCSD(T) and B2GP-PLYP-D3(BJ) less sure."]}, "run_times": ["search over shapes, conformers and spins, with the learned potential OrbMol-v2 (2 atoms): 13 s on 4 vCPUs (AMD EPYC).", "ωB97X-D3(BJ) relaxations of a neutral species, with its vibrations, and its single points in four functionals and with spin–orbit coupling, and its ions at that structure, its Hartree–Fock orbitals and its dipole in small fields, in PySCF, 3 runs (1 to 2 atoms): 36 to 205 s each on 4 vCPUs (AMD EPYC).", "CCSD(T) in a quadruple-zeta basis, in PySCF, 3 runs (2 atoms): 31 to 75 s each on 8 vCPUs (AMD EPYC).", "ωB97X-D3(BJ) relaxations of a cation, with its vibrations, and its single points in four functionals and with spin–orbit coupling, in PySCF, 3 runs (1 to 2 atoms): 7 to 112 s each on 4 vCPUs (AMD EPYC).", "ωB97X-D3(BJ) relaxations of an anion, with its vibrations, and its single points in four functionals and with spin–orbit coupling, in PySCF, 2 runs (1 to 2 atoms): 10 to 164 s each on 4 vCPUs (AMD EPYC).", "CCSD(T) in a quadruple-zeta basis, in PySCF, 5 runs (1 atoms): 5 to 21 s each on 4 vCPUs (AMD EPYC).", "ωB97X-D3(BJ) relaxations of an anion, in PySCF (1 atoms): 44 s on 4 vCPUs (AMD EPYC)."]}